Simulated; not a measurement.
{"formula": "TiSnO3", "space_group": "P4mm", "property": "surface energy and band edges", "of": {"face": "(1 0 0)", "terminations": ["TiO2, with SnO at 1.90 Å beneath it as cut", "SnO, with TiO2 at 1.90 Å beneath it as cut"]}, "method": {"name": "r²SCAN on a slab, with HSE06 for the band edges that are marked so", "program": "dft", "known_error": "In our tests on ten faces, ionisation energies were on average 0.4 eV off in HSE06 and 0.8 in r²SCAN, and up to 1.1 and 1.7 too low (MgO), and seven faces' affinities 0.3 and 0.4 eV off on average, and up to 0.9 and 1.2; the surface energy is untested."}, "notes": ["The slab's two sides differ, so its energy and stress are their means, and any pair of numbers is in the order of the terminations.", "The slab is bare and stoichiometric. A learned potential (PET-OMat) chose its cut and starting positions, from which r²SCAN relaxed it, with its middle held. A reconstruction may have been missed.", "The values leave out spin–orbit coupling.", "The remaining notes are on the crystal's structure and ground state.", "The gap in r²SCAN is typically 20 to 30% too narrow, by our tests."], "values": {"mean_surface_energy_J_per_m2": 0.74, "ionisation_energy_eV": [4.19, 4.69], "electron_affinity_eV": [2.95, 3.44], "ionisation_energy_hse06_eV": [4.46, 4.97], "electron_affinity_hse06_eV": [2.32, 2.84], "mean_tensile_surface_stress_averaged_over_directions_N_per_m": 1.7, "outer_atoms_move_out_from_slab_middle_A": [{"Ti": -0.11, "O": {"least": -0.09, "greatest": 0.09}}, {"Sn": -0.07, "O": -0.09}]}, "structure": {"cell": {"a": 3.805, "c": 4.579}, "sites": [["Ti", "1a", 0, 0, 0], ["Sn", "1b", 0.5, 0.5, 0.4241], ["O", "1a", 0, 0, 0.6272], ["O", "2c", 0.5, 0, 0.1272]], "relaxed_in": "r²SCAN", "starting_structure": "a calculated one from the Alexandria database", "slab": {"atoms": 30, "thickness_A": 22.8, "surface_cell": {"a": 3.81, "b": 4.58, "gamma": 90.0}}}, "ground_state": {"method": "r²SCAN", "program": "dft", "energy_above_hull_meV_per_atom": 94, "magnetic_order": "none"}, "notes_on_the_results": {"notes": ["The cut breaks 5.7 Sn–O (2.34 Å) and 5.7 Ti–O (1.99 Å) bonds per nm², besides 11.5 Sn–O (2.85 Å) contacts, for the two new faces together.", "Another cut of this face gives 0.71 J/m².", "The remaining notes are on the crystal's structure and ground state.", "Another structure of this formula, one from the Materials Project in space group R-3, lies 83 meV per atom below the crystal."]}, "run_times": {"this_property": ["The learned potential PET-OMat, first guess at the structure, which DFT may not use (5 atoms): 10 s on 4 vCPUs (AMD EPYC).", "The learned potential PET-OMat, screening and relaxations of candidate slabs, 4 runs (at most 128 atoms): from 63 s (1 face) to 7.0 min (12 faces) on 16 vCPUs, summing to 12 min.", "r²SCAN single point, 12 runs: from 9 s (10 atoms, 1,800 k-points) to 60 s (50 atoms, 120 k-points, cell with vacuum) on 16 vCPUs, summing to 6.3 min.", "r²SCAN single point, 9 runs: from 6 s (5 atoms, 210 k-points) to 1.7 min (60 atoms, 6 k-points, cell with vacuum) on 4 vCPUs (Intel Xeon), summing to 4.5 min.", "r²SCAN relaxation in a fixed cell, 8 runs (cell with vacuum): from 22 s (20 atoms, 20 k-points, 7 steps) to 2.3 min (100 atoms, 4 k-points, 9 steps) on 16 vCPUs, summing to 7.9 min.", "r²SCAN single point with band energies, 4 runs (cell with vacuum): from 32 s (30 atoms, 30 k-points, bands at 33 k-points) to 1.8 min (60 atoms, 18 k-points, bands at 21 k-points) on 16 vCPUs, summing to 4.8 min.", "r²SCAN single point with band energies, 2 runs (5 atoms, bands at 1 k-point): 5 s (216 k-points) and 5 s (108 k-points) on 4 vCPUs (Intel Xeon).", "HSE06 single point with band energies (5 atoms, 216 k-points, bands at 1 k-point): 8 s on 16 vCPUs (Intel Xeon).", "HSE06 single point, 4 runs (cell with vacuum): from 20 s (20 atoms, 12 k-points) to 3.0 min (60 atoms, 6 k-points) on 16 vCPUs, summing to 6.1 min.", "Together these used 10 vCPU-hours.", "These runs were for 5 cuts of its faces together."]}}